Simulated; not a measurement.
{"formula": "CaCu2GaGe", "space_group": "Imm2", "property": "relaxed structure and formation energy", "method": {"name": "r²SCAN", "program": "dft", "known_error": "On alloys and other crystals with few anions or none in our tests, it missed measured formation enthalpies by 0.05 eV per atom and volumes by 1.5% on average. Its competing phases and elements may have used any of our builds. Put on one zero, their energies agreed within 0.13 meV per atom in nine of ten, but about one magnetic run in fifty ended in another state."}, "notes": ["A learned potential took the relaxation's first steps, and DFT finished it. No distortion of lower symmetry was looked for, except any that an order of spins or orbitals brings, so the crystal may be unstable against one.", "The hull is built from a list of measured and predicted phases of these elements, in the same method. Most of those were relaxed by a learned potential and then loosely by DFT, which in a few left the potential's cell as it was.", "In our tests the cohesive energies of 22 transition metals missed by 0.4 eV per atom on average, and a compound carries its elements' errors in proportion.", "The states at the Fermi level are averaged over about 0.1 eV.", "A label such as Cu1 counts that element's sites, in the structure's order.", "The formation energy is relative to fcc Ca, fcc Cu, α-Ga and diamond Ge.", "Our list of phases has no other structure of this formula, so none was compared."], "values": {"formation_energy_eV_per_atom": -0.342, "energy_above_hull_meV_per_atom": 53, "cohesive_energy_eV_per_atom": 3.66, "band_gap_eV": 0.0, "states_at_fermi_level_per_eV_per_atom": 0.35, "unenhanced_sommerfeld_coefficient_mJ_per_K2_per_mol_of_atoms": 0.83, "density_g_per_cm3": 5.92, "volume_Å3_per_atom": 17.35, "magnetic_order": "none", "dimensions_of_bonding": 3, "is_polar": true, "nearest_neighbours_Å": {"Cu–Ge": 2.38, "Cu–Ga": 2.43, "Ca–Ge": 3.11}, "neighbours": {"Ca": "4 Ge at 3.11 Å, 8 Cu (4 at 3.12, 2 at 3.24 and 2 at 3.39 Å) and 4 Ga (2 at 3.23 and 2 at 3.41 Å)", "Cu1": "1 Ge at 2.38 Å, 2 Ga at 2.43 Å, 2 Cu at 2.50 Å and 4 Ca at 3.12 Å", "Cu2": "2 Ge at 2.47 Å, 2 Cu at 2.50 Å, 4 Ga at 2.88 Å and 4 Ca (2 at 3.24 and 2 at 3.39 Å)", "Ga": "6 Cu (2 at 2.43 and 4 at 2.88 Å), 2 Ge at 2.54 Å and 4 Ca (2 at 3.23 and 2 at 3.41 Å) [distorted cuboctahedron]", "Ge": "3 Cu (1 at 2.38 and 2 at 2.47 Å), 2 Ga at 2.54 Å and 4 Ca at 3.11 Å"}, "lowest_mixture_of_other_formulas": [{"formula": "CaCu9Ga4", "space_group": "I4/mcm", "share_of_atoms": 0.4, "formation_energy_eV_per_atom": -0.201, "structure_is_from": "Alexandria"}, {"formula": "CaCu2Ge2", "space_group": "I4/mmm", "share_of_atoms": 0.357, "formation_energy_eV_per_atom": -0.414, "structure_is_from": "the Materials Project"}, {"formula": "Ca3Ga2Ge2", "space_group": "Immm", "share_of_atoms": 0.2, "formation_energy_eV_per_atom": -0.706, "structure_is_by_analogy": true}, {"formula": "CaGa2", "space_group": "P6_3/mmc", "share_of_atoms": 0.043, "formation_energy_eV_per_atom": -0.601, "structure_is_from": "the Materials Project"}], "energy_above_that_mixture_meV_per_atom": 53}, "structure": {"cell": {"a": 4.033, "b": 4.11, "c": 10.472}, "sites": [["Ca", "2a", 0, 0, 0], ["Cu", "2a", 0, 0, 0.384], ["Cu", "2b", 0, 0.5, 0.7423], ["Ga", "2b", 0, 0.5, 0.2594], ["Ge", "2a", 0, 0, 0.6113]], "relaxed_in": "r²SCAN", "before_relaxation": {"source": "a calculated one from the Alexandria database", "space_group": "Imm2", "cell": {"a": 4.061, "b": 4.101, "c": 10.742}, "sites": [["Ca", "2a", 0, 0, 0], ["Cu", "2a", 0, 0, 0.387], ["Cu", "2b", 0, 0.5, 0.7438], ["Ga", "2b", 0, 0.5, 0.2595], ["Ge", "2a", 0, 0, 0.6111]]}}, "notes_on_the_results": {"notes": ["No lower state came from starting with parallel spins."]}, "run_times": {"relaxation_and_ground_state": ["The learned potential PET-MAD, first guess at the structure, which DFT may not use (5 atoms): 14 s on 4 vCPUs (AMD EPYC).", "r²SCAN single point, 5 runs (5 atoms): from 9 s (120 k-points, spin-polarised) to 18 s (432 k-points, spin-polarised, light settings) on 4 vCPUs (AMD EPYC), summing to 69 s.", "r²SCAN relaxation (5 atoms, 480 k-points, 6 steps): 22 s on 4 vCPUs (AMD EPYC).", "r²SCAN relaxation (5 atoms, 972 k-points, 5 steps): 12 s on 16 vCPUs (AMD EPYC).", "r²SCAN single point with band energies (5 atoms, 480 k-points, bands at 363 k-points): 35 s on 4 vCPUs (AMD EPYC).", "Together these used 13 vCPU-minutes."]}}